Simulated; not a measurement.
{"formula": "Ag2MoI4O14", "space_group": "C2/c", "property": "an insulator's band gap by Slater's half-occupation idea, a semilocal stand-in for GW", "method": {"name": "the DFT-1/2 method, starting from the crystal as relaxed in r²SCAN", "program": "VASP 6.6.1; Quantum ESPRESSO 7.5 for the free atoms' tabulated potentials", "run_in": "PBEsol-1/2", "in_general": "Ferreira, Marques and Teles's method (2008) adds to PBEsol the change in an atom's potential on losing half an electron, cut off to give the widest gap. It is self-consistent, without spin–orbit coupling. Against Tran and Blaha's measured gaps (2017), ours average 0.3 eV too wide for 32 semiconductors (at worst 1.0), and too narrow for five wide-gap oxides (0.5), seven wide-gap halides (1.0), and copper(I) oxide and halides (0.9). Quantum ESPRESSO's atomic code gives that change in the potential, and VASP the levels. Our own scripts trim the change, add it to the PAW data, choose the shells and radii, and find the band edges.", "caveats": ["Its base functional and its rule for d shells were kept here partly because the alternatives overshot measured gaps further, and this crystal may have been among those compared."]}, "notes": ["In plain PBEsol, the valence top's projection on the atoms' orbitals is 62% Ag d and 34% O p. Half an electron was taken from each of Ag 4d and O 2p."], "structure": {"cell": {"a": 12.571, "b": 5.702, "c": 17.516, "beta": 99.07}, "sites": [["Ag", "8f", 0.1747, -0.0014, 0.4615], ["Mo", "4e", 0, 0.9264, 0.25], ["I", "8f", 0.0435, 0.4134, 0.5886], ["I", "8f", 0.2125, 0.5048, 0.8265], ["O", "8f", 0.0128, 0.151, 0.8592], ["O", "8f", 0.0493, 0.3062, 0.9976], ["O", "8f", 0.1093, 0.1107, 0.2552], ["O", "8f", 0.1146, 0.3707, 0.7491], ["O", "8f", 0.1224, 0.3899, 0.3907], ["O", "8f", 0.1619, 0.2553, 0.5681], ["O", "8f", 0.2362, 0.2547, 0.1213]], "relaxed_in": "r²SCAN", "starting_structure": "a measured one from the Crystallography Open Database"}, "values": {"band_gap_in_PBEsol-1/2_in_eV": 2.9, "excess_of_the_least_direct_gap_over_the_band_gap_in_PBEsol-1/2_in_eV": 0.08}, "notes_on_the_results": {"notes": ["Band gap in PBEsol-1/2, by VASP, on the structure that r²SCAN gave: 2.90 eV, indirect, from the zone-boundary point k = (1, 0, 0) to Γ. The least direct gap is 2.98 eV, at a point near k = (0.9, 0, −0.13). Here k is in the reciprocal axes of the conventional cell.", "The radii were scanned on a coarser k-mesh, where plain PBEsol gives a gap of 1.88 eV. Each shell was scanned with the other kept shells corrected. With Ag 4d's potential cut off at 1.64, 1.92 and 2.25 Å, the gap is 2.88, 2.90 and 2.89 eV, against 1.40 without it, so 1.98 Å was taken, at the peak of a curve through those. With O 2p's potential cut off at 0.80, 0.94 and 1.09 Å, the gap is 2.87, 2.90 and 2.87 eV, against 2.66 without it, so 0.93 Å was taken, at the peak of a curve through those.", "With the correction, the projection is 56% O p and 37% Ag d at the valence top, and 61% Mo d and 27% O p at the conduction bottom.", "Band gap in r²SCAN itself, by our DFT code in the ground state: 2.12 eV, indirect, from the zone-boundary point k = (1, 0, 0) to a point near k = (0.07, 0.46, −0.01)."]}, "run_times": {"this_calculation": ["VASP, PBEsol-1/2 ground state and band-edge search, with the coarser runs that choose the correction (42 atoms, 15 k-points): 2.0 h on 16 vCPUs (AMD EPYC)."]}}